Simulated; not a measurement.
{"formula": "HgTe", "space_group": "F-43m", "property": "vacancy", "of": {"defect": "Hg vacancy", "charge": 0}, "method": {"name": "r²SCAN+rVV10 supercell, relaxed in a fixed cell", "program": "dft", "known_error": "In 25 pure metals the vacancy's energy was 0.3 eV from the measured one on average and up to 1.1 eV off; no alloy or metallic compound was checked, and of magnetic compounds only two oxides, whose O vacancies were 0.3 and 0.9 eV too high."}, "notes": ["The values leave out spin–orbit coupling."], "caution": "The crystal's structure or ground state is in some doubt; see the notes after the results.", "structure": {"cell": {"a": 6.526}, "sites": [["Hg", "4a", 0, 0, 0], ["Te", "4c", 0.25, 0.25, 0.25]], "relaxed_in": "r²SCAN+rVV10", "starting_structure": "a measured one from the Crystallography Open Database"}, "values": {"formation_energy_with_its_atom_put_in_its_element_eV": null, "element_as": null, "change_of_net_moment_muB": null}, "ground_state": {"method": "r²SCAN+rVV10", "program": "dft", "energy_above_hull_meV_per_atom": 0, "magnetic_order": "none"}, "notes_on_the_results": {"notes": ["Its energy isn't settled. The electrons or holes that it frees crowd the bands of so small a supercell, which can make its energy far too high. In a supercell of 54 atoms that repeats every 13.8 Å, the calculation gave 1.27 eV for the vacancy, against solid Hg (space group R-3m). A lone vacancy's energy in this crystal may be very different, so nothing here counts as a value. A learned potential (PET-OMat) gave DFT its first guess.", "The remaining notes are on the crystal's structure and ground state.", "The ground state's bands, in r²SCAN+rVV10, touch or overlap only slightly, and that functional can close a real gap."]}, "run_times": {"this_property": ["The learned potential PET-OMat, relaxations of a supercell with a vacancy (53 atoms, 1 defect position): 24 s on 16 vCPUs (Intel Xeon).", "r²SCAN+rVV10 relaxation in a fixed cell, 3 runs (2×2×2 k-mesh): from 1.8 min (53 atoms, 3 steps) to 2.6 min (53 atoms, 5 steps) on 16 vCPUs (AMD EPYC), summing to 6.6 min.", "r²SCAN+rVV10 single point, 2 runs (2 atoms): 3 s (6×6×6 k-mesh) and 8 s (15×15×15 k-mesh) on 4 vCPUs (Intel Xeon).", "r²SCAN+rVV10 single point, 2 runs (53 atoms): 2.1 min (2×2×2 k-mesh) and 2.1 min (5×5×5 k-mesh) on 16 vCPUs.", "Together these used 3.0 vCPU-hours.", "Its runs, timed or not, include those on the perfect crystal, but not any shared ones behind its element's energy."]}}